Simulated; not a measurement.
{"formula": "PbNiSi2O6", "space_group": "C2/c", "property": "electric field gradients and quadrupole couplings", "method": {"name": "r²SCAN+U (U = 2.4 eV on Ni)", "program": "our DFT code", "known_error": "In our tests on 74 crystals, none a known magnet or with a U, 83 quadrupole couplings lay typically 10% from the measured ones, but small ones can be far off, and in four salts with nearly degenerate d orbitals Fe's Mössbauer splittings were mostly 1.6 to 3 times too large."}, "notes": ["The gradients are for atoms at rest. Vzz is the tensor's principal value of largest size. A coupling is the size of eQVzz/h, for the isotope's tabulated quadrupole moment Q (Stone, IAEA, INDC(NDS)-0833, 2021). A site's number counts its element's sites in the structure's order.", "Spin–orbit coupling is left out, which can move the gradients at and beside Pb. In our tests it moved some heavy elements' by next to nothing, and Bi's in Bi₂Se₃ by over half.", "The gradient at Ni is less sure than the known error says. In our repeats of gradients over 0.3 × 10²¹ V/m² that passed our other checks, our DFT code's and VASP's sizes differed by over a quarter at 17 of 48 sites of Ni and 12 of 44 of Ir, against 4% of all others.", "We haven't compared a gradient at Pb with measurement, so the known error doesn't cover it.", "The gradients are those of the magnetic state, whose order, uneven filling of the orbitals or slight distortion can give a site a gradient or an asymmetry that the structure's symmetry forbids. Where it makes a site's atoms differ, the largest is given. An NQR line leaves out the hyperfine field of that order, which would split it.", "The remaining notes are on the crystal's structure and ground state.", "In our tests on oxides of divalent Mn or Ni, the gap in r²SCAN with a U was mostly too narrow, by up to 1.8 eV.", "r²SCAN+U can choose the wrong magnetic order, or give one to a crystal that really has none."], "values": {"sites": {"Pb": {"Vzz_1e21_V_per_m2": 18.9, "asymmetry": 0.29}, "Ni": {"Vzz_1e21_V_per_m2": -2.44, "asymmetry": 0.18, "isotope": "61Ni", "quadrupole_coupling_size_MHz": 9.57, "highest_NQR_line_MHz": 4.81}, "Si": {"Vzz_1e21_V_per_m2": -3.87, "asymmetry": 0.36}, "O1": {"Vzz_1e21_V_per_m2": 4.32, "asymmetry": 0.41, "Vzz_axis": "towards a neighbouring Si", "isotope": "17O", "quadrupole_coupling_size_MHz": 2.68, "highest_NQR_line_MHz": 0.778}, "O2": {"Vzz_1e21_V_per_m2": 6.5, "asymmetry": 0.11, "Vzz_axis": "at 13° to its shortest bond (to Si)", "isotope": "17O", "quadrupole_coupling_size_MHz": 4.02, "highest_NQR_line_MHz": 1.2}, "O3": {"Vzz_1e21_V_per_m2": 8.71, "asymmetry": 0.2, "Vzz_axis": "at 19° to its shortest bond (to Si)", "isotope": "17O", "quadrupole_coupling_size_MHz": 5.39, "highest_NQR_line_MHz": 1.6}}}, "structure": {"cell": {"a": 9.903, "b": 9.231, "c": 5.317, "beta": 105.11}, "sites": [["Pb", "4e", 0, 0.2102, 0.25], ["Ni", "4e", 0, 0.5944, 0.25], ["Si", "8f", 0.2171, 0.0895, 0.7879], ["O", "8f", 0.1129, 0.4213, 0.1355], ["O", "8f", 0.147, 0.2452, 0.712], ["O", "8f", 0.161, 0.0148, 0.0244]], "relaxed_in": "r²SCAN+U (U = 2.4 eV on Ni)", "starting_structure": "a calculated one from the Open Quantum Materials Database"}, "ground_state": {"method": "r²SCAN+U", "program": "our DFT code", "energy_above_hull_meV_per_atom": 20, "magnetic_order": "antiferromagnetic"}, "notes_on_the_results": {"notes": ["By Löwdin's projections, O1's p orbital along the axis of Vzz holds 1.66 electrons, and the two across it 1.76 each on average; O2's p orbital along the axis of Vzz holds 1.64 electrons, and the two across it 1.77 each on average; O3's p orbital along the axis of Vzz holds 1.59 electrons, and the two across it 1.80 each on average. These counts move charge from anions to cations, so they compare only between sites with like neighbours, and to about 0.03 electron. In our tests such counts followed large changes of a gradient, but not always those of about 10%."]}, "run_times": {"this_property": ["Our DFT code, r²SCAN+U single point with electric field gradients (40 atoms, 90 k-points, spin-polarised): 92 s on 16 vCPUs (Intel Xeon).", "Our DFT code, r²SCAN+U single point (40 atoms, 90 k-points, spin-polarised): 2.6 min on 16 vCPUs (Intel Xeon).", "Together these used 67 vCPU-minutes."]}}